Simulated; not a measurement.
{"formula": "Fe2NiRh", "space_group": "Cmmm", "property": "Bader charges", "method": {"name": "r²SCAN, with Bader's analysis of the density", "program": "our DFT code", "known_error": "In our tests on over 100 crystals, our DFT code's and VASP's mean charges of an element differed by 0.01 e in the median, and by about 0.3 e at most, in perchlorates, where our DFT code's match a calculation with all the electrons."}, "notes": ["A Bader charge is not an oxidation state: in a salt it's usually smaller, and in an alloy it also counts how the atoms share the space.", "Our own script averages the atoms' charges, and gives any maximum of the density on a bond between two like atoms of a non-metal or metalloid to those atoms.", "Electrons between the atoms, as in an electride, count as an atom's unless the density has a maximum there.", "The remaining notes are on the crystal's structure and ground state.", "r²SCAN puts the magnetic metals Cr, Fe and Co too low in energy beside many of their compounds, so one that has been made can seem unstable, most of all where that element is among its competing phases.", "r²SCAN can give a metal moments that are too large, or that the real one lacks, and can choose the wrong order."], "caution": "The crystal's structure or ground state is in some doubt; see the notes after the results.", "structure": {"cell": {"a": 5.423, "b": 6.683, "c": 2.764}, "sites": [["Fe", "4e", 0.25, 0.25, 0], ["Ni", "2c", 0.5, 0, 0.5], ["Rh", "2d", 0, 0, 0.5]], "relaxed_in": "r²SCAN", "starting_structure": "a calculated one from the Alexandria database"}, "values": {"mean_charges_e": {"Fe": 0.52, "Ni": -0.27, "Rh": -0.77}, "mean_basin_volumes_Å3": {"Fe": 10.7, "Ni": 12.5, "Rh": 16.1}}, "ground_state": {"method": "r²SCAN", "program": "our DFT code", "energy_above_hull_meV_per_atom": 89, "magnetic_order": "ferromagnetic"}, "notes_on_the_results": {"notes": ["The remaining notes are on the crystal's structure and ground state.", "The ground state leaves out spin–orbit coupling, which is strong on Rh, and can change or remove the moments, and with them the order and any gap."]}, "run_times": {"this_property": ["Our DFT code, r²SCAN single point with Bader charges (4 atoms, 4,056 k-points, spin-polarised): 30 s on 16 vCPUs (AMD EPYC)."]}}